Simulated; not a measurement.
{"formula": "Th3AlC3", "space_group": "P4/mmm", "property": "relaxed structure and formation energy", "method": {"name": "r²SCAN", "program": "our DFT code", "known_error": "On alloys and other crystals with few anions or none in our tests, it missed measured formation enthalpies by 0.05 eV per atom and volumes by 1.5% on average. Its competing phases and elements may have used any of our builds. Put on one zero, their energies agreed within 0.13 meV per atom in nine of ten, but about one magnetic run in fifty ended in another state."}, "notes": ["A learned potential took the relaxation's first steps, and DFT finished it. No distortion of lower symmetry was looked for, except any that an order of spins or orbitals brings, so the crystal may be unstable against one.", "The values with spin–orbit coupling rest on a further run, with no atom moved. All the others leave it out. In our tests on ThN and ThTe, the coupling raised the formation energy by 0.01 eV per atom in our DFT code, but by 0.06 and 0.03 in VASP.", "The hull is built from a list of measured and predicted phases of these elements, in the same method. Most of those were relaxed by a learned potential and then loosely by DFT, which in a few left the potential's cell as it was.", "In our tests the cohesive energies of Th to Cm missed by up to 1 eV per atom.", "The states at the Fermi level are averaged over about 0.1 eV.", "A label such as Th1 counts that element's sites, in the structure's order.", "The formation energy is relative to fcc Th, fcc Al and graphite.", "Our list of phases has no other structure of this formula, so none was compared.", "Thorium has no stable isotope, so this crystal is radioactive."], "values": {"formation_energy_eV_per_atom": -0.449, "energy_above_hull_meV_per_atom": 6, "cohesive_energy_eV_per_atom": 6.77, "band_gap_eV": 0.0, "states_at_fermi_level_per_eV_per_atom": 0.3, "unenhanced_sommerfeld_coefficient_mJ_per_K2_per_mol_of_atoms": 0.71, "density_g_per_cm3": 9.46, "volume_Å3_per_atom": 19.03, "magnetic_order": "none", "formation_energy_with_spin_orbit_eV_per_atom": -0.458, "band_gap_with_spin_orbit_eV": 0.0, "states_at_fermi_level_with_spin_orbit_per_eV_per_atom": 0.35, "dimensions_of_bonding": 3, "is_polar": false, "nearest_neighbours_Å": {"Al–C": 2.05, "Th–C": 2.53}, "neighbours": {"Th1": "6 C (2 at 2.53 and 4 at 2.70 Å) and 12 Th (8 at 3.76 and 4 at 3.82 Å) [ThC₆ octahedron]", "Th2": "5 C (1 at 2.61 and 4 at 2.70 Å), 4 Al at 3.34 Å and 9 Th (4 at 3.76, 4 at 3.82 and 1 at 3.92 Å)", "Al": "2 C at 2.05 Å (180° apart) and 8 Th at 3.34 Å", "C1": "6 Th (2 at 2.61 and 4 at 2.70 Å)", "C2": "1 Al at 2.05 Å and 5 Th (1 at 2.53 and 4 at 2.70 Å)"}, "shortest_distances_of_other_pairs_Å": {"Al–Al": 3.82}, "lowest_mixture_of_other_formulas": [{"formula": "Th2AlC2", "space_group": "I4/mmm", "share_of_atoms": 0.714, "formation_energy_eV_per_atom": -0.471, "structure_is_from": "Alexandria"}, {"formula": "ThC", "space_group": "Fm-3m", "share_of_atoms": 0.286, "formation_energy_eV_per_atom": -0.414, "structure_is_from": "the Materials Project"}], "energy_above_that_mixture_meV_per_atom": 6}, "structure": {"cell": {"a": 3.816, "c": 9.148}, "sites": [["Th", "1a", 0, 0, 0], ["Th", "2h", 0.5, 0.5, 0.2857], ["Al", "1b", 0, 0, 0.5], ["C", "1c", 0.5, 0.5, 0], ["C", "2g", 0, 0, 0.2763]], "relaxed_in": "r²SCAN", "before_relaxation": {"source": "a calculated one from the Alexandria database", "space_group": "P4/mmm", "cell": {"a": 3.813, "c": 9.125}, "sites": [["Th", "1a", 0, 0, 0], ["Th", "2h", 0.5, 0.5, 0.2859], ["Al", "1b", 0, 0, 0.5], ["C", "1c", 0.5, 0.5, 0], ["C", "2g", 0, 0, 0.2759]]}}, "notes_on_the_results": {"notes": ["Through its 6 C, Th1 shares edges with 12 Th, and corners with 4 Th (Th–C–Th 180°). Through its 5 C, Th2 shares edges with 8 Th, and corners with 5 Th (Th–C–Th 176 to 180°). That count leaves out Al.", "The relaxed crystal is itself among the listed phases, one from Alexandria.", "No lower state came from starting with parallel spins."]}, "run_times": {"relaxation_and_ground_state": ["The learned potential PET-MAD, first guess at the structure, which DFT may not use (7 atoms): 12 s on 4 vCPUs (Intel Xeon).", "Our DFT code, r²SCAN single point, 5 runs (7 atoms): from 5 s (256 k-points, light settings) to 15 s (256 k-points, spin-polarised, light settings) on 4 vCPUs, summing to 41 s.", "Our DFT code, r²SCAN relaxation (7 atoms, 294 k-points, 5 steps): 11 s on 4 vCPUs (Intel Xeon 6975P-C).", "Our DFT code, r²SCAN single point with band energies (7 atoms, 300 k-points, bands at 160 k-points): 12 s on 4 vCPUs (Intel Xeon).", "Our DFT code, r²SCAN single point with density of states (7 atoms, 128 k-points, 1,024-point k-mesh for the density of states): 10 s on 4 vCPUs (AMD EPYC 9R45).", "Our DFT code, r²SCAN+SOC single point with density of states (7 atoms, 128 k-points, 1,024-point k-mesh for the density of states): 39 s on 4 vCPUs (Intel Xeon).", "Together these used 8.3 vCPU-minutes."]}}